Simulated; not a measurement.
{"formula": "Ta4SnGeC2", "space_group": "P-6m2", "property": "electric field gradients and quadrupole couplings", "method": {"name": "r²SCAN", "program": "our DFT code", "known_error": "In our tests on 74 crystals, 83 quadrupole couplings of various elements lay typically 10% from the measured ones, and within 25% four times in five, though small ones can be far off."}, "notes": ["The gradients are for atoms at rest. Vzz is the tensor's principal value of largest size. A coupling is the size of eQVzz/h, for the isotope's tabulated quadrupole moment Q (Stone, IAEA, INDC(NDS)-0833, 2021). A site's number counts its element's sites in the structure's order.", "Spin–orbit coupling is left out, which can move the gradients at and beside Ta and Sn. In our tests it moved some heavy elements' by next to nothing, and Bi's in Bi₂Se₃ by over half.", "The remaining notes are on the crystal's structure and ground state.", "r²SCAN puts grey tin, the reference for Sn, about 0.1 eV per atom too far below white tin, the metal (against the real difference in Mehl et al., arXiv:2010.07168). So a metal's formation energy can be about 0.1 eV too high for each Sn atom, as our fit to measured intermetallics also finds, with a wide scatter. That changes its energy above the hull only where elemental Sn is a competing phase."], "caution": "Some of these results are doubtful; see the notes after them.", "values": {"sites": {"Ta1": {"Vzz_1e21_V_per_m2": -1.23, "asymmetry": 0.0, "isotope": "181Ta", "quadrupole_coupling_size_MHz": 94.6, "highest_NQR_line_MHz": 20.3}, "Ta2": {"Vzz_1e21_V_per_m2": 5.65, "asymmetry": 0.0, "isotope": "181Ta", "quadrupole_coupling_size_MHz": 433, "highest_NQR_line_MHz": 92.9}, "Sn": {"Vzz_1e21_V_per_m2": -21.8, "asymmetry": 0.0}, "Ge": {"Vzz_1e21_V_per_m2": -11.2, "asymmetry": 0.0, "Vzz_axis": "along c", "isotope": "73Ge", "quadrupole_coupling_size_MHz": 53.0, "highest_NQR_line_MHz": 8.83}, "C": {"Vzz_1e21_V_per_m2": -0.03}}}, "structure": {"cell": {"a": 3.262, "c": 12.949}, "sites": [["Ta", "2g", 0, 0, 0.3512], ["Ta", "2h", "1/3", "2/3", 0.1758], ["Sn", "1a", 0, 0, 0], ["Ge", "1d", "1/3", "2/3", 0.5], ["C", "2i", "2/3", "1/3", 0.2624]], "relaxed_in": "r²SCAN", "starting_structure": "a calculated one from the Open Quantum Materials Database"}, "ground_state": {"method": "r²SCAN", "program": "our DFT code", "energy_above_hull_meV_per_atom": 82, "magnetic_order": "none"}, "repeats": [{"of": "a calculation of field gradients", "report": ["Electric field gradients at Ge, by VASP in r²SCAN, for the crystal at rest. Vzz is the tensor's principal value of largest size, in 10²¹ V/m², and η its asymmetry. C_Q is the size of eQVzz/h, for ⁷³Ge, which has spin 9/2 and Q = −196 mb. Every atom is held where it was in our DFT code's calculation of the field gradients.", "Ge: Vzz = −10.3 along c and η = 0, so ⁷³Ge has C_Q = 48.7 MHz and its highest NQR line at 8.12 MHz.", "Vzz at other sites: Ta1 −0.80, Ta2 +5.80, Sn −21.3, C −0.01.", "Spin–orbit coupling is left out, which can move the gradients at and beside Ta and Sn.", "In our tests in r²SCAN, gradients of over 10²¹ V/m² differed between the two codes by 2.5% in the median, and by 14% or more at one site in ten.", "The number of sites follows from the structure, which the repeat holds, so it isn't checked."]}], "notes_on_the_results": {"notes": ["By Löwdin's projections, Ge's p orbital along the axis of Vzz holds 1.15 electrons, and the two across it 0.92 each on average. These counts move charge from anions to cations, so they compare only between sites with like neighbours, and to about 0.03 electron. In our tests such counts followed large changes of a gradient, but not always those of about 10%.", "At Ta1, Ta2, Sn and C, a coarser mesh of k-points may change the gradient by up to a quarter, or by 0.04 × 10²¹ V/m² where it is small.", "At C the asymmetry comes out as 0.00. Only Vzz is given as a value, and it shows only that the gradient is near zero, since in a metal so small a one may be mostly the k-mesh's noise."]}, "run_times": {"this_property": ["Our DFT code, r²SCAN single point with electric field gradients (8 atoms, 4,375 k-points): 14 s on 16 vCPUs (AMD EPYC).", "Our DFT code, r²SCAN single point with electric field gradients (8 atoms, 1,815 k-points): 30 s on 4 vCPUs (AMD EPYC).", "Our DFT code, r²SCAN single point (8 atoms, 900 k-points): 25 s on 4 vCPUs (AMD EPYC).", "Together these used 7.4 vCPU-minutes."]}}